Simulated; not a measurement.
{"formula": "Cd2Si2As3P", "space_group": "C2", "property": "second-order optical susceptibility", "method": {"name": "r²SCAN perturbation theory to third order, for the electrons at low frequency with the ions held", "program": "The DFT code, with our own scripts for the figures over directions", "known_error": "The error of these figures isn't known, since our tests against measurement counted no such run."}, "notes": ["The response has local fields but no excitons, and keeps r²SCAN's own gap, which is about 1.4 eV on its k-mesh, though a mesh can miss the band edges.", "The remaining notes are on the crystal's structure and ground state.", "The gap in r²SCAN is typically 20 to 30% too narrow, by our tests."], "caution": "Some of these results are doubtful; see the notes after them.", "structure": {"cell": {"a": 12.241, "b": 5.881, "c": 5.842, "beta": 117.92}, "sites": [["Cd", "4c", 0.1211, 0, 0.8629], ["Si", "4c", 0.123, 0.5133, 0.3782], ["As", "2a", 0, 0.3008, 0], ["As", "4c", 0.2497, 0.7608, 0.2889], ["P", "2b", 0, 0.7117, 0.5]], "relaxed_in": "r²SCAN", "starting_structure": "a calculated one from the Open Quantum Materials Database"}, "values": {"powder_d_pm_per_V": null, "largest_d_with_pump_and_harmonic_polarised_alike_pm_per_V": null}, "ground_state": {"method": "r²SCAN", "program": "dft", "energy_above_hull_meV_per_atom": 3, "magnetic_order": "none"}, "notes_on_the_results": {"notes": ["This run failed a check, so its figures are only in these notes, as calculated, and aren't given as values. The program's own bound on the numerical error of its third-order response, in r²SCAN, stayed over a quarter of the largest entry on the meshes that were tried.", "d = χ⁽²⁾/2 in pm/V, with x along a, y along b and z normal to both: d₂₃ = −90.1, d₁₆ = +88.7, d₁₄ = −64.9, d₂₂ = +1.56, and symmetry gives the rest.", "Kurtz and Perry's root mean square over orientations, as for a powder, is 93.4 pm/V. With the pump and its harmonic polarised alike, d reaches 128 pm/V, at θ = 39° from z and φ = 66° from x.", "The electrons' refractive index at low frequency is 3.279 for light polarised at θ = 88° from z and φ = 0° from x; 3.307 along b; 3.309 at θ = 2° from z and φ = 180° from x (x lies along a, and z is normal to a and b). Miller's ratio, the powder's d over the cube of the mean susceptibility of 9.88, is 0.097 pm/V.", "The k-points, the basis and the real-space grids leave an error of up to about 71% of the largest entry of χ⁽²⁾. That is the program's own bound, whose part from the k-points was 2 to 25 times the true error in our tests."]}, "run_times": {"this_property": ["r²SCAN DFPT Raman tensors and χ⁽²⁾ with their ground state, 2 runs (8 atoms, 8×8×8 k-mesh for the field's response in a reduced basis): 20 min (4×4×4 k-mesh) and 36 min (6×6×6 k-mesh) on 16 vCPUs (AMD EPYC)."]}}